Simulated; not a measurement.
{"formula": "In2O3", "space_group": "Ia-3", "property": "point defect", "of": {"defect": "interstitial Ti"}, "method": {"name": "r²SCAN supercell at one k-point, searched from several starting structures in PBEsol, corrected for its size, and set against HSE06's band edges", "program": "VASP 6.6.1, with our DFT code for the band edges and the permittivity, and pydefect 0.10.1 for the correction", "known_error": "Twenty-nine levels of Ti to Cu, nearly all in tetrahedral semiconductors, were 0.2 eV from measured ones on average, but both in gaps of over 3.5 eV were 0.8 too high; formation energies were 0.5 eV off for Schottky and Frenkel pairs, nearly all in halides, and a like calculation of neutral oxygen vacancies was 0.8 eV off."}, "notes": ["Charges from +4 to +2 were calculated, in a supercell of 80 atoms whose images lie 10.2 Å apart. There, at one mean-value k-point, away from Γ, VASP relaxed ten defect structures with PBEsol, and then, with r²SCAN, the best at each charge that the defect held. A relaxation stops, often at its first step in the second functional, once it is predicted to gain under 4 meV more in the first or 8 meV in the second, and that gain is counted. One that runs out of steps may have up to 50 meV left. The size correction (after Kumagai and Oba) uses a static permittivity of 10.5.", "Each charge's spin was chosen at a k-point that splits degenerate levels, and in PBEsol unless another came close there, so a higher one may be the true one. Only its likeliest places were calculated, so a lower one may have been missed. Only the nearest neighbours are listed, so longer bonds may be left out.", "The remaining notes are on the crystal's structure and ground state.", "The gap of an oxide of Zn, Cd, In or tetravalent Sn in r²SCAN is often half the real one."], "caution": "Some of these results are doubtful; see the notes after them.", "values": {"stable_charges": null, "transition_levels": null, "formation_energy_with_fermi_level_at_valence_band_top_eV": null, "formation_energy_with_fermi_level_in_mid_gap_eV": null}, "structure": {"cell": {"a": 10.158}, "sites": [["In", "8a", 0, 0, 0], ["In", "24d", 0.2839, 0, 0.25], ["O", "48e", 0.0954, 0.1402, 0.6321]], "relaxed_in": "r²SCAN", "starting_structure": "a measured one from the Crystallography Open Database"}, "ground_state": {"method": "r²SCAN", "program": "our DFT code", "energy_above_hull_meV_per_atom": 0, "magnetic_order": "none"}, "notes_on_the_results": {"notes": ["The band edges are HSE06's, by our DFT code, 2.6 eV apart. Aligned by the mean electrostatic potential, HSE06's valence-band top lies 0.72 eV below r²SCAN's, and its conduction-band bottom 0.21 eV above r²SCAN's, whose gap is 1.66 eV with the supercell's settings. Unless it is said below, a deep level stays put while those edges move, so its depth changes by that edge's shift.", "The defect's levels aren't settled, since at a charge of +4 a run didn't finish or didn't settle.", "The study goes on without counting those runs of the defect, so none of the numbers below is settled. As the Fermi level rises through the gap, the defect's charge goes from +4 to +3, then +2, then +1, then 0. (+4/+3) lies 1.65 eV above the valence-band top and 0.94 eV below the conduction-band bottom: its electron traps itself on a single Ti (one with 6 O neighbours). That comes from the closed shell's own orbital, counted from the band edge, which avoids the self-interaction that spreads such a carrier. This level moves with that edge, so HSE06's shift is no part of its depth. (+3/+2) isn't settled: at a charge of +2, a further electron may well be held like the one before it, but this method can't show by how much. (+2/+1) isn't settled: at a charge of +2, a further electron may well be held like the one before it, but this method can't show by how much. (+1/0) isn't settled: at a charge of +1, a further electron may well be held like the one before it, but this method can't show by how much. It isn't known whether the defect can turn negative.", "At a charge of +4, it has 6 O at 1.99 Å. At a charge of +3 the defect has the trapped electron. 81% of its orbital is on one Ti. The Ti's 6 bonds to O, of 1.99 Å, lengthen by between 0.00 and 0.11 Å.", "Formation energy, not settled: −0.38 eV with the Fermi level in mid-gap (−5.57 eV at the valence-band top and 3.51 eV or less at the conduction-band bottom), under the conditions of growth that favour the defect most, with a chemical potential, counted from the element at 0 K, of −3.85 eV for Ti, in equilibrium with solid InO from Alexandria and solid TiO₂ from the Materials Project. Where the energy is below zero, the defect would form until it had moved the Fermi level.", "At a charge of +3 the defect can capture a hole from the valence-band top, which frees 1.65 eV. Its luminescence isn't settled, since its levels aren't, so these numbers are only for information. The atoms then move, by 2.5 amu^½ Å in mass-weighted distance, and give 1.03 eV to phonons, so the emission peaks at 0.62 eV. Of that relaxation, 0.37 eV is the correction for the cell's size, mostly for the ions' polarisation beyond it. The motion and its forces are only those within the cell. By the forces that set off that motion, the phonons' mean energy is 54 meV, and so the Huang–Rhys factor is 19. That makes the band 0.55 eV wide at half its height in the cold, and 0.63 eV at 300 K. The two states' parabolas cross 0.09 eV up, which is the classical barrier to capture without light. Any error in HSE06's gap passes into these energies.", "At a charge of +4 at least one starting structure didn't settle, or rearranged the whole cell, and is left out. Where Ti has a partly filled d or f shell, its levels are less sure, since r²SCAN misplaces such a shell.", "These further numbers aren't settled. A state at a charge of +2 isn't counted, since this method can't put a further, loosely held electron on the same footing as the trapped first one. If it is counted, then by r²SCAN's own states, at +4, +3 and +2, without the trapped one, (+3/+2) lies 0.03 eV below the conduction-band bottom. A carrier in a wide orbital is counted from its band edge there, and moves with it from r²SCAN to HSE06. The energy of so spread an electron depends on the cell. At its one k-point, the perfect crystal's lowest empty level lies 0.92 eV above the conduction-band bottom.", "No functional gave this defect settled charges or levels, so there are none to compare.", "Across a series of dopants between the atoms in this crystal, r²SCAN and HSE06 agree on the trend of the levels that both give as values. Among 5 dopants, 11 pairs of those levels have the same charges and lie at least 5% of the gap apart in some functional, and both put 11 of these pairs in the same order. That leaves out any level that one of them doesn't settle, on which they may agree less. On whether a dopant can turn positive, negative, both or neither anywhere in the gap, they agree for 7 of the 7 whose stable charges both give. DD-RSH-CAM has too few of those levels to be compared."]}, "run_times": {"this_property": ["Our DFT code, r²SCAN single point (40 atoms, 3×3×3 k-mesh): 7 s on 4 vCPUs (AMD EPYC).", "Our DFT code, HSE06 single point with band energies (40 atoms, 3×3×3 k-mesh, bands at 4 k-points): 1.7 min on 32 vCPUs (AMD EPYC).", "Our DFT code, r²SCAN single point with band energies (40 atoms, 32 k-points, bands at 4 k-points): 18 s on 4 vCPUs (AMD EPYC).", "Our DFT code, r²SCAN DFPT Γ-point phonons, permittivity and Born charges with their ground state (40 atoms, 3×3×3 k-mesh, further k-points of its own for the field's response): 2.6 min on 16 vCPUs (AMD EPYC).", "pydefect, finite-size charge corrections, 16 runs: 1 to 7 s each on 4 vCPUs (AMD EPYC), summing to 44 s.", "Its runs, timed or not, include those on the perfect crystal, and any on an element, but not those behind its hull of competing phases."]}}